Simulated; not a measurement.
{"formula": "SrTiO3", "space_group": "Pm-3m", "property": "relaxed structure and ground state", "method": {"name": "PBE0", "program": "dft", "in_general": "The crystal is relaxed with density functional theory in a plane-wave PAW code, using PBE0, a hybrid functional with a quarter of exact exchange, with spin. DFT starts from a learned potential's guess (PET-MAD or PET-OMat) where that lies near the starting structure, and from the starting structure too where the guess goes far. A few collinear magnetic orders are tried wherever a moment survives, and the relaxation keeps the starting symmetry unless such an order lowers it. All this is at 0 K, for perfectly ordered crystals, without zero-point energy, spin–orbit coupling, a Hubbard U or long-range dispersion forces. Here r²SCAN relaxes each crystal first and searches its magnetic orders. PBE0 then relaxes it again on a coarser k-mesh, and its energy is corrected to the usual mesh by the change that r²SCAN shows between the two. In HSE06, where we tested it, that leaves an error of about 2 meV per atom in an insulator, and up to 20 in a metal. Where both functionals give a crystal no moments and a gap of over 0.15 eV, and r²SCAN shows that the coarser mesh displaces its structure, that is corrected in the same way."}, "values": {"volume_Å3_per_atom": 11.81, "density_g_per_cm3": 5.16, "band_gap_eV": 4.11, "least_direct_gap_eV": 4.46, "magnetic_order": "none"}, "structure": {"cell": {"a": 3.894}, "sites": [["Sr", "1a", 0, 0, 0], ["Ti", "1b", 0.5, 0.5, 0.5], ["O", "3c", 0, 0.5, 0.5]], "relaxed_in": "PBE0", "starting_structure": "a measured one from the Crystallography Open Database", "before_relaxation": {"space_group": "Pm-3m", "cell": {"a": 3.905}, "sites": [["Sr", "1a", 0, 0, 0], ["Ti", "1b", 0.5, 0.5, 0.5], ["O", "3c", 0, 0.5, 0.5]]}}, "measured": ["Measured at an unlisted temperature: a = 3.905 Å (Longo et al., Physical Chemistry Chemical Physics, 2010; COD 7212245). The relaxed volume is 0.8% smaller."], "notes_on_the_results": {"notes": ["Relaxed SrTiO₃: space group Pm-3m, 5 atoms in the primitive cell, 11.81 Å³ per atom, 5.16 g/cm³", "Neighbours: Sr has 12 O at 2.75 Å [SrO₁₂ cuboctahedron]. Ti has 6 O at 1.95 Å [TiO₆ octahedron]. O has 2 Ti at 1.95 Å (180° apart) and 4 Sr at 2.75 Å. The shortest Sr–Ti distance is 3.37 Å, Sr–Sr 3.89 Å and Ti–Ti 3.89 Å.", "Formation energy: −3.300 eV per atom, from fcc Sr (space group Fm-3m), ω-Ti (space group P6/mmm; PBE0 puts this form 12 meV per atom lower than hcp Ti) and O₂ molecules.", "Magnetism: no moments.", "r²SCAN had relaxed the crystal to 11.93 Å³ per atom.", "Band gap (PBE0): 4.11 eV, indirect, from R to Γ. The least direct gap is 4.46 eV, at Γ. On this structure r²SCAN's gap is 2.28 eV, and its least direct gap is 2.64 eV."]}, "run_times": {"this_calculation": ["r²SCAN single point, 4 runs (5 atoms): from 1 s (5×5×5 k-mesh) to 12 s (128 k-points, spin-polarised) on 4 vCPUs (Intel Xeon), summing to 22 s.", "r²SCAN relaxation (5 atoms, 128 k-points, 3 steps): 11 s on 4 vCPUs (Intel Xeon).", "PBE0 relaxation (5 atoms, 5×5×5 k-mesh, 4 steps): 16 s on 16 vCPUs (Intel Xeon).", "r²SCAN single point with band energies, 2 runs (5 atoms, 128 k-points): 1 s (bands at 4 k-points) and 3 s (bands at 44 k-points) on 4 vCPUs (Intel Xeon).", "PBE0 single point (5 atoms, 128 k-points): 4 s on 16 vCPUs (Intel Xeon).", "Together these used 7.8 vCPU-minutes."]}}